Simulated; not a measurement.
{"formula": "Ba3Ru2OsO9", "space_group": "R-3m", "property": "relaxed structure and formation energy", "method": {"name": "r²SCAN", "program": "dft", "known_error": "On oxides and halides in our tests, it missed measured formation enthalpies by 0.07 eV per atom and volumes by 1% on average. Its competing phases and elements may have used any of our builds. Put on one zero, their energies agreed within 0.13 meV per atom in nine of ten, but about one magnetic run in fifty ended in another state."}, "notes": ["A learned potential took the relaxation's first steps, and DFT finished it. No distortion of lower symmetry was looked for, except any that an order of spins or orbitals brings, so the crystal may be unstable against one.", "The values with spin–orbit coupling rest on a further run, with no atom moved and the spins started along c. All the others leave it out.", "The hull is built from a list of measured and predicted phases of these elements, in the same method. Most of those were relaxed by a learned potential and then loosely by DFT, which in a few left the potential's cell as it was.", "In our tests the cohesive energies of 22 transition metals missed by 0.4 eV per atom on average, and a compound carries its elements' errors in proportion.", "A label such as Ba1 counts that element's sites, in the structure's order.", "The formation energy is relative to bcc Ba, hcp Ru, hcp Os and O₂ molecules.", "Our list of phases has no other structure of this formula, so none was compared.", "Without a U, r²SCAN can turn an insulating oxide or halide with moments into a metal.", "The magnetic orders were compared without spin–orbit coupling, which is strong on Ru and Os, and can change which is lowest.", "r²SCAN can give a metal moments that are too large, or that the real one lacks, and can choose the wrong order."], "caution": "Some of these results are doubtful; see the notes after them.", "values": {"formation_energy_eV_per_atom": -2.02, "energy_above_hull_meV_per_atom": 11, "cohesive_energy_eV_per_atom": 5.51, "band_gap_eV": 0.0, "states_at_fermi_level_per_eV_per_atom": 0.19, "unenhanced_sommerfeld_coefficient_mJ_per_K2_per_mol_of_atoms": 0.46, "density_g_per_cm3": 7.52, "volume_Å3_per_atom": 13.96, "magnetic_order": "ferrimagnetic", "kind_of_order_is_decided_in_this_method": false, "net_moment_μB_per_formula_unit": 0.0, "formation_energy_with_spin_orbit_eV_per_atom": -2.02, "band_gap_with_spin_orbit_eV": 0.0, "states_at_fermi_level_with_spin_orbit_per_eV_per_atom": 0.36, "dimensions_of_bonding": 3, "is_polar": false, "nearest_neighbours_Å": {"Os–O": 1.98, "Ru–O": 1.99, "Ba–O": 2.9}, "neighbours": {"Ba1": "12 O (6 at 2.90 and 6 at 2.98 Å) [BaO₁₂ cuboctahedron]", "Ba2": "12 O (6 at 2.90, 3 at 2.94 and 3 at 2.98 Å) [BaO₁₂ anticuboctahedron]", "Ru": "6 O (3 at 1.99 and 3 at 2.05 Å) and 1 Os at 2.52 Å [RuO₆ octahedron, angles 83 to 93°]", "Os": "6 O at 1.98 Å and 2 Ru at 2.52 Å [OsO₆ octahedron, angles 87 to 93°]", "O1": "2 Ru at 1.99 Å (180° apart) and 4 Ba (2 at 2.90 and 2 at 2.94 Å)", "O2": "1 Os at 1.98 Å, 1 Ru at 2.05 Å (Os–O–Ru 78°) and 4 Ba (2 at 2.90 and 2 at 2.98 Å)"}, "shortest_distances_of_other_pairs_Å": {"Ba–Ru": 3.5, "Ba–Os": 3.55, "Ru–Ru": 3.98}, "lowest_mixture_of_other_formulas": [{"formula": "Ba4Ru3OsO12", "space_group": "R-3m", "share_of_atoms": 0.889, "formation_energy_eV_per_atom": -2.035, "structure_is_by_analogy": true}, {"formula": "Ba2OsO5", "space_group": "Pnma", "share_of_atoms": 0.067, "formation_energy_eV_per_atom": -2.258, "structure_is_by_analogy": true}, {"formula": "Ba2Os3O9", "space_group": "I23", "share_of_atoms": 0.039, "formation_energy_eV_per_atom": -1.839, "structure_is_by_analogy": true}, {"formula": "Os", "share_of_atoms": 0.006}], "energy_above_that_mixture_meV_per_atom": 11}, "structure": {"cell": {"a": 5.794, "c": 21.603}, "sites": [["Ba", "3a", 0, 0, 0], ["Ba", "6c", 0, 0, 0.2213], ["Ru", "6c", 0, 0, 0.3832], ["Os", "3b", 0, 0, 0.5], ["O", "9e", 0.5, 0, 0], ["O", "18h", 0.1563, 0.8437, 0.5558]], "relaxed_in": "r²SCAN", "before_relaxation": {"source": "a calculated one, made by putting other elements into a structure from the Materials Project or the Crystallography Open Database and relaxing it with the learned potential PET-OMat", "space_group": "R-3m", "cell": {"a": 5.853, "c": 21.798}, "sites": [["Ba", "3a", 0, 0, 0], ["Ba", "6c", 0, 0, 0.2205], ["Ru", "6c", 0, 0, 0.3827], ["Os", "3b", 0, 0, 0.5], ["O", "9e", 0.5, 0, 0], ["O", "18h", 0.1555, 0.8445, 0.5574]]}}, "notes_on_the_results": {"notes": ["The states at the Fermi level are averaged over about 0.1 eV. Its bands overlap so little that this average may be what gives it most of them, so they and the Sommerfeld coefficient are only rough.", "Another order lies about as low in the rougher runs, and the net moment is small, so the kind of order isn't decided.", "Through its 12 O, Ba1 shares faces with 8 Ba and 6 Ru, and corners with 6 Ba and 6 Os. Through its 12 O, Ba2 shares faces with 7 Ba, 4 Ru and 3 Os, and corners with 9 Ba and 3 Ru. Through its 6 O, Ru shares faces with 7 Ba and 1 Os, and corners with 3 Ba and 3 Ru (Ru–O–Ru 180°). Through its 6 O, Os shares faces with 6 Ba and 2 Ru, and corners with 6 Ba.", "The Ru and Os ions lie on a symmetry axis and, by a rough count from the net moment, may have their d level partly filled, and no run started from a Jahn–Teller distortion that alternates from ion to ion. So r²SCAN could have missed a gap that needs such a distortion, or an order of the orbitals or charges.", "It has no gap, as the valence and conduction bands overlap, by at least 0.14 eV.", "With spin–orbit coupling it has no gap, as the valence and conduction bands, of both spins together, touch. Without it there is none, as they overlap by at least 0.09 eV."]}, "run_times": {"relaxation_and_ground_state": ["r²SCAN single point, 7 runs (15 atoms): from 5 s (108 k-points, light settings) to 15 s (108 k-points, spin-polarised, light settings) on 4 vCPUs, summing to 63 s.", "r²SCAN single point, 10 runs (spin-polarised): from 8 s (30 atoms, 50 k-points, light settings) to 85 s (30 atoms, 392 k-points) on 16 vCPUs, summing to 4.1 min.", "r²SCAN relaxation, 3 runs (spin-polarised): from 15 s (15 atoms, 196 k-points, 6 steps) to 21 s (30 atoms, 50 k-points, 5 steps) on 16 vCPUs (Intel Xeon), summing to 52 s.", "r²SCAN single point with band energies, 4 runs (15 atoms, 784 k-points, spin-polarised): from 20 s (bands at 21 k-points) to 43 s (bands at 435 k-points) on 16 vCPUs (Intel Xeon), summing to 2.2 min.", "r²SCAN single point with density of states (15 atoms, 108 k-points, 864-point k-mesh for the density of states, spin-polarised): 31 s on 16 vCPUs (Intel Xeon).", "r²SCAN+SOC single point with density of states (15 atoms, 108 k-points, 864-point k-mesh for the density of states): 50 s on 16 vCPUs (Intel Xeon).", "r²SCAN+SOC single point with band energies (15 atoms, 108 k-points, bands at 16 k-points): 19 s on 16 vCPUs (Intel Xeon).", "Together these used 2.4 vCPU-hours."]}}